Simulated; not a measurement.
{"formula": "SrCa2Po3", "space_group": "Immm", "property": "spin–orbit splittings at the band edges", "method": {"name": "r²SCAN with spin–orbit coupling", "program": "dft", "known_error": "In our tests on 11 semiconductors with no atom heavier than tellurium, r²SCAN's split-off energies were typically 5% under the measured ones (in Carrier and Wei, arXiv:cond-mat/0403409), while its gaps are usually too narrow, and its spin splittings have had only one test against measurement (Sakano et al., arXiv:1205.3005)."}, "notes": ["The bands, and so the gap, were made self-consistent with spin–orbit coupling, with no atom moved.", "The crystal has an inversion, which with time reversal keeps every level twofold, so no band's spins are split.", "Coordinates of k are in the reciprocal axes of the conventional cell.", "The remaining notes are on the crystal's structure and ground state.", "Nearly all the compounds of Po from which the hull is built are copies of like elements' compounds, so a missing competing phase is likelier than usual.", "Without spin–orbit coupling, the gap in r²SCAN+rVV10 of a compound of Pb, Bi or Po can be far wider than the real one, as it is in PbTe and Bi₂Te₃.", "With spin–orbit coupling a gap in r²SCAN+rVV10 is usually too narrow, so it needn't be nearer the real one than the gap without."], "structure": {"cell": {"a": 4.665, "b": 6.622, "c": 14.008}, "sites": [["Sr", "2a", 0, 0, 0], ["Ca", "4i", 0, 0, 0.3345], ["Po", "2d", 0.5, 0, 0.5], ["Po", "4j", 0.5, 0, 0.1737]], "relaxed_in": "r²SCAN+rVV10", "starting_structure": "a guess, made by putting other elements into another crystal's structure, with its cell estimated from like compounds, by learned potentials and a fit to DFT's volumes"}, "values": {"r²SCAN_gap_without_the_coupling_eV": 1.81, "r²SCAN_gap_with_the_coupling_eV": 1.04, "valence_top_at": "Γ", "conduction_bottom_at": "zone-boundary point k = (0, 0, 1)", "valence_spin_splitting_meV": 0, "valence_spin_splitting_coefficient_α_eV_Å": 0, "conduction_spin_splitting_meV": 0, "conduction_spin_splitting_coefficient_α_eV_Å": 0}, "ground_state": {"method": "r²SCAN+rVV10", "program": "dft", "energy_above_hull_meV_per_atom": 9, "magnetic_order": "none"}, "notes_on_the_results": {"notes": ["Without the coupling, the valence edge at Γ has three levels within 14 meV. With it, the second pair of levels there lies 12 meV lower than the first, and the third 1.68 eV lower. The closest fit to one threefold level has a split-off energy of 1.67 eV. That doesn't count as a value, since without the coupling another level lies 1.16 eV lower, and the coupling here may be strong enough to mingle the two.", "Without the coupling, the conduction edge isn't a threefold level that lies clear of the other bands, so it gets no split-off energy."]}, "run_times": {"this_property": ["r²SCAN single point, 2 runs (6 atoms): 11 s (48 k-points) and 18 s (200 k-points) on 4 vCPUs (Intel Xeon).", "r²SCAN single point with band energies, 3 runs (6 atoms, 48 k-points): from 11 s (bands at 11 k-points) to 33 s (bands at 78 k-points) on 4 vCPUs (Intel Xeon), summing to 59 s.", "r²SCAN+SOC single point with band energies (6 atoms, 48 k-points, with a search for the band edges over many further k-points): 3.8 min on 16 vCPUs (Intel Xeon).", "Together these used 67 vCPU-minutes."]}}